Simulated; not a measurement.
{"formula": "RuZn7", "space_group": "Fm-3m", "property": "Mössbauer parameters", "of": {"nucleus": "99Ru"}, "method": {"name": "r²SCAN", "program": "dft", "known_error": "In our tests its isomer shifts missed 11 measured ones by 0.06 mm/s on average, of a range of 1.9."}, "notes": ["The parameters are for atoms at rest. Velocities are for the γ ray of 89.4 keV.", "The hyperfine field rests on the calculated magnetic order, leaves out its orbital and dipolar parts, which can be as large, and isn't given as a value. In our tests on two oxides, with parallel spins, it was 0.9 and 2.9 times the measured one.", "The isomer shift is against Ru metal, from the density at the nucleus by a straight line that is fitted to the measured shifts of 11 sites. Four of those are complex ions, which we calculated in salts of our own choice."], "caution": "Some of these results are doubtful; see the notes after them.", "values": {"sites": {"Ru": {"isomer_shift_mm_per_s": -0.7, "quadrupole_coupling_mm_per_s": 0, "contact_hyperfine_field_T": null}}}, "structure": {"cell": {"a": 7.603}, "sites": [["Ru", "4a", 0, 0, 0], ["Zn", "4b", 0.5, 0.5, 0.5], ["Zn", "24d", 0, 0.25, 0.25]], "relaxed_in": "r²SCAN", "starting_structure": "a calculated one from the Alexandria database"}, "ground_state": {"method": "r²SCAN", "program": "dft", "energy_above_hull_meV_per_atom": 57, "magnetic_order": "ferromagnetic", "kind_of_order_is_decided_in_this_method": false}, "notes_on_the_results": {"notes": ["The run for the nuclei lost most of the crystal's weak moments, so its values aren't those of the magnetic state.", "At Ru the calculation gives a contact hyperfine field of zero.", "By Löwdin's projections, Ru's d orbitals hold 8.05 electrons. These counts move charge from anions to cations, so they compare only between sites with like neighbours, and to about 0.03 electron.", "The remaining notes are on the crystal's structure and ground state.", "The magnetic order is undecided, since the lowest states are too close to rank with confidence. DFT often gives a metal weak moments that the real one lacks, so this one's may not be real."]}, "run_times": {"this_property": ["r²SCAN single point with electric field gradients, 2 runs (8 atoms, 15×15×15 k-mesh, spin-polarised): 31 to 37 s each on 16 vCPUs (AMD EPYC).", "r²SCAN single point with electric field gradients (8 atoms, 12×12×12 k-mesh, spin-polarised): 30 s on 4 vCPUs (AMD EPYC).", "r²SCAN single point (8 atoms, 9×9×9 k-mesh, spin-polarised): 35 s on 4 vCPUs (AMD EPYC).", "Together these used 22 vCPU-minutes."]}}